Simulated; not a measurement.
{"material": "HfO2 with Ce on 6.25% of the cation sites, as a (111) film at +3% biaxial strain", "wanted": "its permittivity, stiffness and piezoelectric constants", "series": ["Fluorite oxides with 2 Ce on cation sites, in a cell of 32 formula units, as a (111) film at +3% strain: the host changes", "HfO2 with 2 X on cation sites, in a cell of 32 formula units, as a (111) film at +3% strain: the element X changes", "HfO2 with 2 Ce on cation sites, in a cell of 32 formula units, as a (111) film: the strain changes"], "method": "Plane-wave PAW DFT in our DFT code, at 0 K, in a neutral periodic cell of 32 formula units, Hf30Ce2O64, with a smooth cutoff centred at 570 eV (510 in HSE06). Structures were searched with the learned potential PET-MAD, and relaxed on the forces of r²SCAN+rVV10. The cations are in one fixed quasi-random arrangement. The search for the tetragonal phase leans against forms in which Hf and Zr lose their eighth bond, so such a form can lie lower. The film is a bulk cell with no surfaces, whose plane is held at this strain from the same composition's stress-free polar phase (positive is tensile). It can stretch and shear out of that plane. The other phases are clamped to that plane, each in the lowest of the orientations that fit it best. One that wasn't found may last in an orientation that fits less well. Values in r²SCAN, PBEsol and LDA are each relaxed again in that functional, on its own lattice. Gaps are between the last filled and the first empty level on four k-points that include Γ, after a search for lower electronic states, and HSE06's are on the r²SCAN+rVV10 structures. Optical permittivities and Born charges are by perturbation theory, on k-points that our DFT code refines. The ions' harmonic response, the stiffness and the Berry phases are by finite differences on the k-point (¼, ¼, ¼).", "definitions": "Permittivities are relative and at fixed strain, stiffnesses are at fixed field, and piezoelectric constants are the proper ones. All are those of one domain, with no part from moving walls, hopping defects or a change of phase. Axes 1, 2 and 3 are x, y and z, which lie along or near each cell's a, b and c. In the polar phase a is the long axis, and c points along the polarisation as counted from the fluorite structure. The tetragonal phase has a cell like the fluorite's, and its fourfold axis is that of its largest shift, which is usually a. d33f is along the normal of the film, with the plane across it clamped. A mean is a third of the trace. Stiffnesses are the slopes of the stress in the strained state, and C13 is that of σ3. The effective polar frequency is that at which one vibration with all the Born charges' strength would give the ions' part of the permittivity. The shifts are means along axis 3, for a field or a strain along it, and linearity is tested only there. Coordinations are Hoppe's effective ones.", "known_errors": ["Mean errors of r²SCAN+rVV10 against measurements at room temperature, with marks that were set beforehand: monoclinic and polar fluorites' static permittivity, 17% on 4 values (mark 25%); bulk yttria-stabilised zirconia's static permittivity, 21% on 4 values (mark 20%) and 44% on 1 change with doping, which misses; doped tetragonal and cubic films' static permittivity, 41% on 6 values (mark 25%), which misses; yttria-stabilised zirconia's optical permittivity, 9% on 1 value (mark 10%).", "For HfO2 and its alloys alone, the sizes were off by these amounts: static permittivity −31 to +145% (8 values).", "For ZrO2 and its alloys alone, the sizes were off by these amounts: static permittivity −11 to +27% (6 values); optical permittivity +9% (1 value).", "Laboratories differ by up to about half on these permittivities. Stiffnesses, piezoelectric constants, strained films and uncompensated vacancies weren't checked against measurements.", "Against denser k-meshes, in one or two doped cells, the semilocal permittivities, stiffnesses and e33 moved by 0.2% at most, and the shears' e by under 2%, but the one k-point splits tetragonal HfO2's two equal principal values by up to 6%.", "In 16 polar cells VASP, along our DFT code's patterns of shifts, differed on average by 2.9% in the ions' part of ε33, 3.7% in e33 and 0.6% in C33.", "In 3 doped hafnias, the standard deviation between two or three quasi-random arrangements was 0 to 2% in the monoclinic phase's mean static permittivity, 1 to 5% in the polar one's, 18 to 39% in the tetragonal one's and 7 to 43% in e33.", "In 5 doped zirconias, the standard deviation between two or three quasi-random arrangements was 0 to 1% in the monoclinic phase's mean static permittivity, 1 to 10% in the polar one's, 2 to 7% in the tetragonal one's and 3 to 32% in e33."], "doubts": ["Some of these results are doubtful; see the notes after them."], "phases": {"polar orthorhombic (Pca2₁)": {"mean_static_permittivity": {"r²SCAN+rVV10": 26.9, "r²SCAN": 29.2, "PBEsol": 28.8, "LDA": 26.6}, "static_permittivity_normal_to_the_film": {"r²SCAN+rVV10": 24.5, "r²SCAN": 26.3, "PBEsol": 26.2, "LDA": 24.5}, "static_permittivity_11_22_33": {"r²SCAN+rVV10": [21.5, 29.2, 29.9], "r²SCAN": [21.7, 31.6, 34.5], "PBEsol": [23.0, 31.8, 31.7], "LDA": [22.1, 29.3, 28.4]}, "mean_optical_permittivity": {"r²SCAN+rVV10": 4.85, "r²SCAN": 4.82, "PBEsol": 5.29, "LDA": 5.32}, "e33_C_per_m2": {"r²SCAN+rVV10": -1.89, "r²SCAN": -2.71, "PBEsol": -1.83, "LDA": -1.58}, "e31_C_per_m2": {"r²SCAN+rVV10": -3.6, "r²SCAN": -5.47, "PBEsol": -3.53, "LDA": -2.47}, "e32_C_per_m2": {"r²SCAN+rVV10": -2.15, "r²SCAN": -3.0, "PBEsol": -2.14, "LDA": -1.75}, "e15_C_per_m2": {"r²SCAN+rVV10": -0.59, "r²SCAN": -0.84, "PBEsol": -0.58, "LDA": -0.37}, "e24_C_per_m2": {"r²SCAN+rVV10": 0.65, "r²SCAN": 0.58, "PBEsol": 0.72, "LDA": 0.8}, "d33f_pm_per_V": {"r²SCAN+rVV10": -0.75, "r²SCAN": -1.37, "PBEsol": -0.33, "LDA": 0.14}, "C11_C22_C33_GPa": {"r²SCAN+rVV10": [230, 366, 364], "r²SCAN": [115, 336, 337], "PBEsol": [223, 349, 349], "LDA": [300, 379, 374]}, "C23_C13_C12_GPa": {"r²SCAN+rVV10": [103, 49, 74], "r²SCAN": [78, -6, 19], "PBEsol": [100, 52, 73], "LDA": [117, 85, 109]}, "C44_C55_C66_GPa": {"r²SCAN+rVV10": [81, 47, 98], "r²SCAN": [78, 14, 86], "PBEsol": [75, 41, 90], "LDA": [80, 59, 104]}, "gap_eV": {"r²SCAN+rVV10": 2.28, "r²SCAN": 2.26, "PBEsol": 2.01, "LDA": 2.05, "HSE06": 3.89}, "lattice_constants_A": {"r²SCAN+rVV10": [5.324, 5.116, 5.123], "r²SCAN": [5.345, 5.13, 5.136], "PBEsol": [5.317, 5.115, 5.119], "LDA": [5.265, 5.074, 5.076]}, "what_explains_them_in_r²SCAN+rVV10": {"angles_deg": [92.1, 92.1, 91.9], "volume_per_cation_site_A3": 34.81, "density_g_per_cm3": 9.925, "by_element": {"Ce": {"coordination": 6.6, "bond_A": 2.274, "bader_charge_e": 2.42, "mean_born_charge_e": 5.39, "shift_against_O_pm_per_MV_per_cm": 1.32, "shift_against_O_pm_per_percent_of_strain": -1.83}, "Hf": {"coordination": 6.5, "bond_A": 2.143, "bader_charge_e": 2.74, "mean_born_charge_e": 5.23, "shift_against_O_pm_per_MV_per_cm": 1.05, "shift_against_O_pm_per_percent_of_strain": -1.26}, "O": {"coordination": 3.3, "bond_A": 2.15, "bader_charge_e": -1.36, "mean_born_charge_e": -2.62}}, "mean_stress_in_the_plane_GPa": 9.3, "anions'_mean_polar_shift_A": 0.242, "effective_polar_frequency_per_cm": 264, "ions'_part_of_the_permittivity_33": {"linear": 25.1, "between fields of ±1 MV/cm": 25.2}, "with_the_ions_clamped": {"e33_C_per_m2": 0.59, "C33_GPa": 420}, "ions'_part_of_e33_C_per_m2": {"linear": -2.47, "between strains of ±0.5%": -2.48}}}, "tetragonal (P4₂/nmc)": {"orientation": "It has its fourfold axis at about 55° to the film's normal.", "mean_static_permittivity": {"r²SCAN+rVV10": 24.4, "r²SCAN": 25.0, "PBEsol": 26.2, "LDA": 25.4}, "static_permittivity_normal_to_the_film": {"r²SCAN+rVV10": 22.8, "r²SCAN": 23.6, "PBEsol": 24.3, "LDA": 22.9}, "static_permittivity's_principal_values": {"r²SCAN+rVV10": [19.2, 26.5, 27.6], "r²SCAN": [19.6, 27.1, 28.3], "PBEsol": [20.6, 28.2, 29.7], "LDA": [20.1, 26.9, 29.2]}, "mean_optical_permittivity": {"r²SCAN+rVV10": 4.86, "r²SCAN": 4.84, "PBEsol": 5.3, "LDA": 5.32}, "gap_eV": {"r²SCAN+rVV10": 2.41, "r²SCAN": 2.37, "PBEsol": 2.12, "LDA": 2.17, "HSE06": 3.95}, "lattice_constants_A": {"r²SCAN+rVV10": [5.139, 5.244, 5.101], "r²SCAN": [5.151, 5.26, 5.115], "PBEsol": [5.136, 5.238, 5.099], "LDA": [5.099, 5.186, 5.054]}, "share_of_Hf_and_Zr_with_eight_bonds_of_those_that_vacancies_allow": {"r²SCAN+rVV10": 0.07, "r²SCAN": 0.07, "PBEsol": 0.07, "LDA": 0.2}, "what_explains_them_in_r²SCAN+rVV10": {"angles_deg": [90.8, 94.5, 92.5], "volume_per_cation_site_A3": 34.22, "density_g_per_cm3": 10.097, "by_element": {"Ce": {"coordination": 7.1, "bond_A": 2.291, "bader_charge_e": 2.42, "mean_born_charge_e": 5.38, "shift_against_O_pm_per_MV_per_cm": 0.99}, "Hf": {"coordination": 6.4, "bond_A": 2.132, "bader_charge_e": 2.73, "mean_born_charge_e": 5.2, "shift_against_O_pm_per_MV_per_cm": 0.95}, "O": {"coordination": 3.3, "bond_A": 2.14, "bader_charge_e": -1.36, "mean_born_charge_e": -2.6}}, "mean_stress_in_the_plane_GPa": 4.7, "anions'_mean_tetragonal_shift_along_a_b_c_A": [0.0, 0.32, 0.02], "effective_polar_frequency_per_cm": 279, "ions'_part_of_the_permittivity_33": {"linear": 22.6, "between fields of ±1 MV/cm": 22.7}}}, "monoclinic (P2₁/c)": {"orientation": "It has its long axis (when stress-free) at about 55° to the film's normal, its twofold axis at about 55° to the film's normal and the normal within its obtuse angle.", "mean_static_permittivity": {"r²SCAN+rVV10": 19.7, "r²SCAN": 20.1, "PBEsol": 20.7, "LDA": 19.7}, "static_permittivity_normal_to_the_film": {"r²SCAN+rVV10": 20.0, "r²SCAN": 20.4, "PBEsol": 20.9, "LDA": 20.0}, "static_permittivity's_principal_values": {"r²SCAN+rVV10": [16.4, 20.4, 22.1], "r²SCAN": [16.5, 20.9, 22.9], "PBEsol": [17.0, 21.6, 23.4], "LDA": [16.4, 20.6, 22.2]}, "mean_optical_permittivity": {"r²SCAN+rVV10": 4.84, "r²SCAN": 4.8, "PBEsol": 5.26, "LDA": 5.29}, "gap_eV": {"r²SCAN+rVV10": 2.55, "r²SCAN": 2.52, "PBEsol": 2.26, "LDA": 2.29, "HSE06": 4.18}, "lattice_constants_A": {"r²SCAN+rVV10": [5.148, 5.344, 4.989], "r²SCAN": [5.17, 5.353, 5.004], "PBEsol": [5.145, 5.345, 4.984], "LDA": [5.093, 5.307, 4.941]}, "what_explains_them_in_r²SCAN+rVV10": {"angles_deg": [90.9, 95.8, 91.3], "volume_per_cation_site_A3": 34.12, "density_g_per_cm3": 10.127, "by_element": {"Ce": {"coordination": 6.6, "bond_A": 2.252, "bader_charge_e": 2.41, "mean_born_charge_e": 5.53, "shift_against_O_pm_per_MV_per_cm": 0.65}, "Hf": {"coordination": 6.7, "bond_A": 2.132, "bader_charge_e": 2.72, "mean_born_charge_e": 5.18, "shift_against_O_pm_per_MV_per_cm": 0.58}, "O": {"coordination": 3.4, "bond_A": 2.136, "bader_charge_e": -1.35, "mean_born_charge_e": -2.6}}, "mean_stress_in_the_plane_GPa": 0.8, "effective_polar_frequency_per_cm": 325, "ions'_part_of_the_permittivity_33": {"linear": 16.0, "between fields of ±1 MV/cm": 16.0}}}}, "changes": {"from": "HfO2 with Ce on 6.25% of the cation sites, as a (111) film at 0% biaxial strain", "the polar phase's static permittivity normal to the film": {"r²SCAN+rVV10": 2.2, "r²SCAN": 3.2, "PBEsol": 2.5, "LDA": 2.1, "methods_agree_on_the_sign": "yes"}, "the polar phase's e33, in C/m²": {"r²SCAN+rVV10": -0.44, "r²SCAN": -1.4, "PBEsol": -0.46, "LDA": -0.07, "methods_agree_on_the_sign": "yes"}, "the polar phase's d33 with its plane clamped, in pm/V": {"r²SCAN+rVV10": 1.51, "r²SCAN": 1.17, "PBEsol": 1.86, "LDA": 1.96, "methods_agree_on_the_sign": "yes"}, "the tetragonal phase's static permittivity normal to the film, with its fourfold axis at about 55° to the film's normal": {"r²SCAN+rVV10": -65.6, "r²SCAN": -116.6, "PBEsol": -61.6, "LDA": -32.3, "methods_agree_on_the_sign": "yes"}}, "r²SCAN+rVV10_structure_of_the_polar_phase": {"cell_A": [[10.644, -0.167, -0.206], [-0.175, 10.228, -0.206], [-0.175, -0.167, 10.243]], "fractional_positions": {"Ce": "0.9890 0.9968 0.9961; 0.7598 0.5017 0.7473", "Hf": "0.9835 0.9882 0.5018; 0.0199 0.7532 0.7422; 0.0178 0.7547 0.2450; 0.9854 0.4879 0.0028; 0.9842 0.4888 0.4973; 0.0154 0.2608 0.7468; 0.0118 0.2598 0.2524; 0.7622 0.9951 0.7480; 0.7671 0.9953 0.2535; 0.7346 0.7612 0.0080; 0.7341 0.7597 0.4987; 0.7671 0.4963 0.2497; 0.7328 0.2597 0.0010; 0.7340 0.2525 0.4981; 0.4835 0.9906 0.0022; 0.4822 0.9870 0.5005; 0.5133 0.7589 0.7508; 0.5138 0.7553 0.2462; 0.4837 0.4895 0.0016; 0.4834 0.4875 0.5012; 0.5122 0.2509 0.7458; 0.5144 0.2560 0.2470; 0.2661 0.9940 0.7526; 0.2677 0.9975 0.2521; 0.2380 0.7547 0.0015; 0.2357 0.7572 0.5004; 0.2690 0.4948 0.7503; 0.2686 0.4959 0.2533; 0.2357 0.2625 0.0033; 0.2340 0.2559 0.5027", "O": "0.8526 0.8623 0.8750; 0.8877 0.8579 0.6276; 0.8566 0.8629 0.3790; 0.8826 0.8553 0.1333; 0.9386 0.5999 0.8308; 0.8275 0.5982 0.5615; 0.9364 0.5932 0.3222; 0.8190 0.5936 0.0725; 0.8663 0.3534 0.8793; 0.8887 0.3555 0.6203; 0.8577 0.3601 0.3739; 0.8873 0.3629 0.1288; 0.9267 0.0979 0.8110; 0.8153 0.0891 0.5680; 0.9334 0.0963 0.3284; 0.8153 0.1021 0.0835; 0.6077 0.8987 0.8766; 0.6338 0.8884 0.6247; 0.6076 0.8891 0.3775; 0.6357 0.8957 0.1271; 0.6756 0.6697 0.8330; 0.5791 0.6476 0.5853; 0.6822 0.6582 0.3224; 0.5716 0.6575 0.0771; 0.6036 0.3848 0.8786; 0.6297 0.3818 0.6182; 0.6094 0.3916 0.3740; 0.6367 0.3942 0.1246; 0.6799 0.1573 0.8237; 0.5716 0.1501 0.5771; 0.6788 0.1560 0.3231; 0.5685 0.1593 0.0750; 0.3609 0.8593 0.8756; 0.3866 0.8594 0.6260; 0.3562 0.8619 0.3754; 0.3899 0.8614 0.1264; 0.4346 0.5952 0.8305; 0.3232 0.5956 0.5771; 0.4346 0.5975 0.3321; 0.3238 0.5967 0.0808; 0.3564 0.3616 0.8766; 0.3864 0.3591 0.6271; 0.3576 0.3607 0.3767; 0.3875 0.3614 0.1276; 0.4292 0.0960 0.8309; 0.3205 0.0963 0.5811; 0.4330 0.0968 0.3306; 0.3179 0.0970 0.0793; 0.1188 0.8832 0.8696; 0.1376 0.8923 0.6229; 0.1077 0.8895 0.3768; 0.1447 0.8857 0.1292; 0.1850 0.6536 0.8234; 0.0751 0.6547 0.5739; 0.1829 0.6557 0.3249; 0.0725 0.6580 0.0728; 0.1127 0.3920 0.8778; 0.1371 0.3920 0.6264; 0.1110 0.3911 0.3781; 0.1377 0.4005 0.1266; 0.1754 0.1507 0.8329; 0.0713 0.1565 0.5761; 0.1804 0.1559 0.3270; 0.0735 0.1718 0.0825"}}, "notes_on_the_results": {"doubts": ["The methods disagree widely on the polar phase's e33, in C/m²: from -2.71 to -1.58.", "In every method the tetragonal cell has distorted with the cell's own period, and only 7 to 20% of the Hf and Zr that could have eight bonds keep them. That can halve its permittivity."]}, "run_times": ["one phase's search with PET-MAD, and its r²SCAN+rVV10 relaxations in our DFT code, 6 runs (96 atoms): 307 to 519 s each on 4 vCPUs (AMD EPYC).", "one phase's r²SCAN+rVV10 relaxations in our DFT code as a clamped film, with starts and steps from PET-MAD, 3 runs (96 atoms): 191 to 305 s each on 8 vCPUs (AMD EPYC).", "r²SCAN+rVV10 relaxations and responses to fields and strains, for 3 phases, in our DFT code (96 atoms): 5,426 s on 16 vCPUs (AMD EPYC).", "the phases relaxed again in r²SCAN, in our DFT code, with steps from PET-MAD (96 atoms): 184 s on 8 vCPUs (AMD EPYC).", "r²SCAN relaxations and responses to fields and strains, for 3 phases, in our DFT code (96 atoms): 2,301 s on 16 vCPUs (AMD EPYC).", "the phases relaxed again in PBEsol, in our DFT code, with steps from PET-MAD (96 atoms): 190 s on 8 vCPUs (AMD EPYC).", "PBEsol relaxations and responses to fields and strains, for 3 phases, in our DFT code (96 atoms): 1,627 s on 16 vCPUs (AMD EPYC).", "the phases relaxed again in LDA, in our DFT code, with steps from PET-MAD (96 atoms): 281 s on 8 vCPUs (AMD EPYC).", "LDA relaxations and responses to fields and strains, for 3 phases, in our DFT code (96 atoms): 1,270 s on 16 vCPUs (AMD EPYC).", "HSE06 single points in our DFT code, with a search for lower electronic states (96 atoms): 3,243 s on 16 vCPUs (Intel Xeon Platinum 8488C)."]}